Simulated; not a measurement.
{"material": "amorphous SiO₂/largely crystalline HfO₂ with an oxide layer of 75% Sn and 25% Ca", "family": "dipole layers between amorphous silica and largely crystalline hafnia", "design": {"dopant": "Ca", "codopant": "Sn", "share": 75}, "added_cations_1e14_per_cm2": {"Ca": 1.81, "Sn": 5.44}, "method": "Learned potentials made this structure. NEP89 quenched the two films, and PET-MAD relaxed them, and then, with every mass set to 25 u, melted the middle of the stack at 5000 K, held it at 3200 K for 4.5 ps, cooled it to 1400 K in 9 ps and then to 100 K, and relaxed it. r²SCAN at 500 eV (PAW, Γ point, dipole correction) then relaxed it for up to 12 steps, towards 0.12 eV/Å. Atoms tagged 0 stayed where the potentials put them, and those tagged 2 moved as one body. The undoped stacks' and crystalline oxides' values were calculated beforehand in the DFT code, with the same PAW files. A threshold shift is the vacuum step of a blank, which is the same stack with a layer of HfO₂, less this stack's.", "check_against_measurements": "This method missed its check: for six elements, differences between mean shifts were 0.32 V off, where 0.25 was allowed and predicting no change gives 0.44. That supports a large change's direction, and not its size. The other quantities are unchecked. No measured shift was compared for Ca. No measured shift was compared for Sn.", "limits": "There is no silicon channel, gate metal or fixed charge, and the layer was put at the interface by hand. The potentials have no explicit long-range electrostatics. PET-MAD's energies favour large dipoles more than r²SCAN's do, so it probably exaggerates differences between layers. The slab's free faces can set its gap. The melt's height is fixed by an assumed volume for each oxide, which the added thickness mostly repeats.", "note": "This is one small glass. Its step scatters from glass to glass by 0.6 to 1.2 V, depending on the layer, so only the mean of many is a prediction. A state's shares are as the DFT code divides it among the atoms, and another division would give other shares.", "zero_of_the_shifts": "The blank only adds HfO₂ to HfO₂, which should shift nothing, yet its vacuum step lies 0.26 ± 0.05 V from that of the stack with no layer, for an unknown cause. So the zero of these shifts is unsure by about that much, and those from the blank were mostly more negative than the measured ones. This layer's mean shift is negative from the blank and positive from the stack with no layer, so the calculation doesn't show which way it moves a threshold.", "threshold_shift_of_all_cells_V": {"mean": -0.205, "standard_error": 0.081, "cells": 120, "mean_from_the_stack_with_no_layer": 0.043}, "r2SCAN": {"vacuum_step_hafnia_less_silica_eV": -1.962, "slab_gap_eV": 2.454, "highest_filled_state_shares": {"O": 0.93, "Si": 0.04, "Hf": 0.01, "Sn": 0.01, "Ca": 0.01}, "lowest_empty_state_shares": {"O": 0.57, "Si": 0.04, "Hf": 0.02, "Sn": 0.36, "Ca": 0.01}, "threshold_shift_V": 0.5, "largest_force_left_eV_per_angstrom": 0.062, "dopants": {"Ca": {"effective_coordination_number": 4.61, "oxygen_bond_angstrom": 2.363, "share_of_its_oxygens_on_Si": 0.2, "share_of_its_oxygens_on_Hf": 0.6}, "Sn": {"effective_coordination_number": 4.57, "oxygen_bond_angstrom": 1.999, "share_of_its_oxygens_on_Si": 0.52, "share_of_its_oxygens_on_Hf": 0.35}}, "Si_O_Si_bridges": 41, "oxygens_on_one_Si": 14, "O_O_bonds": 0}, "structure_from_the_learned_potentials": {"cell_angstrom": [10.5, 10.5, 29.0], "elements": "O Si O O O O O O O O O O O Si Si Si O O Si Si O O O O Si Si O Si Si O Si O Si O O O O Si O Si Si O O O Si O O O O O Si O O O O O O O Si O Si O Si O O Si Si Si Si O O O Hf O O Hf Hf O O O O O O O O O O O O Hf O O O Hf O Hf O O O O O O Hf O Hf O O Hf Hf Hf O O Hf O O O Hf Hf O O O O Hf O Hf Hf O Hf O Hf O Hf O O Hf Hf O O O Hf O O O Hf O Sn O Sn O O O O Sn O Ca O O Sn O Ca Sn O Sn O O O", "tags": "0110011100010000110011011111000110010011100000101001011000011110001100111112112222211121222111121121222111221121222211221121212211222112221112121111111111111111111111", "positions_angstrom": [[9.02, 7.674, 6.109], [8.272, 7.71, 12.256], [2.981, 6.695, 10.934], [6.569, 7.898, 8.718], [5.704, 0.952, 7.76], [10.473, 4.282, 12.613], [6.87, 7.003, 12.734], [2.849, 1.842, 9.361], [7.184, 9.766, 6.171], [5.627, 4.313, 5.542], [6.888, 3.154, 7.427], [1.001, 2.473, 10.816], [9.786, 10.264, 6.068], [10.114, 6.482, 6.447], [3.222, 9.884, 6.389], [6.782, 3.162, 5.799], [0.889, 9.987, 15.33], [0.621, 6.35, 10.619], [4.653, 4.762, 6.808], [9.652, 3.538, 6.083], [5.705, 6.155, 10.489], [9.555, 4.456, 10.237], [3.261, 10.345, 7.941], [5.829, 2.611, 9.829], [2.854, 7.374, 12.427], [1.991, 6.139, 9.763], [0.31, 2.461, 16.244], [10.131, 5.383, 11.468], [9.175, 4.836, 8.705], [6.327, 1.685, 5.308], [5.993, 0.391, 6.236], [7.044, 10.351, 9.753], [1.949, 10.276, 11.844], [0.166, 2.249, 5.942], [3.303, 5.57, 6.384], [9.283, 6.458, 12.33], [5.41, 5.811, 7.774], [2.508, 6.942, 6.801], [5.762, 0.065, 12.212], [4.066, 3.631, 12.774], [7.647, 8.949, 9.376], [2.224, 7.022, 8.393], [3.272, 8.268, 6.308], [9.987, 6.098, 8.039], [8.67, 9.215, 6.599], [1.891, 0.118, 5.767], [8.24, 8.236, 10.729], [4.352, 3.371, 7.645], [4.367, 0.071, 14.49], [10.084, 5.055, 5.636], [0.534, 0.724, 6.471], [5.708, 8.782, 18.07], [1.067, 7.062, 6.089], [9.48, 1.655, 14.125], [5.078, 2.351, 12.956], [8.748, 9.251, 8.221], [8.274, 3.358, 5.227], [9.363, 3.619, 7.666], [5.638, 2.512, 8.233], [1.839, 9.988, 10.263], [4.578, 0.747, 13.108], [2.098, 8.815, 12.492], [2.349, 3.126, 10.223], [4.597, 10.316, 5.668], [0.81, 0.624, 8.1], [6.348, 6.304, 8.974], [9.287, 2.524, 15.586], [5.501, 6.383, 12.077], [2.168, 0.381, 8.99], [7.698, 5.417, 8.969], [3.16, 0.739, 12.219], [2.101, 4.543, 9.4], [0.424, 7.584, 18.378], [9.11, 3.435, 18.236], [7.306, 8.766, 20.107], [2.134, 0.726, 23.34], [2.219, 10.172, 19.666], [0.411, 8.899, 20.088], [3.883, 7.125, 23.772], [3.883, 9.932, 23.713], [7.382, 9.934, 23.72], [7.385, 1.875, 23.771], [3.884, 4.682, 23.718], [4.466, 7.501, 12.684], [7.494, 0.79, 19.571], [7.684, 6.759, 16.146], [9.124, 4.729, 21.764], [2.153, 3.722, 18.044], [9.132, 7.45, 21.956], [9.133, 0.728, 23.343], [5.632, 9.977, 21.759], [8.2, 1.752, 16.503], [3.581, 5.191, 15.82], [5.676, 10.176, 19.568], [5.658, 3.586, 18.092], [2.134, 5.977, 23.345], [7.417, 6.073, 19.628], [9.392, 6.078, 17.976], [9.122, 9.978, 21.758], [3.658, 7.856, 16.182], [7.381, 4.684, 23.726], [5.632, 4.728, 21.763], [5.635, 0.727, 23.344], [8.782, 4.042, 15.27], [5.626, 4.955, 19.576], [3.961, 0.809, 19.91], [3.883, 1.873, 23.77], [0.384, 3.313, 22.244], [0.476, 2.459, 18.319], [2.164, 5.039, 19.622], [2.131, 4.724, 21.762], [10.273, 0.875, 19.223], [3.885, 8.562, 22.242], [2.134, 2.198, 21.953], [5.634, 7.45, 21.959], [2.131, 9.973, 21.757], [3.916, 7.576, 18.287], [9.148, 4.876, 19.658], [0.381, 9.932, 23.71], [0.384, 7.125, 23.77], [5.549, 6.299, 17.874], [0.449, 3.594, 20.08], [0.384, 8.562, 22.24], [0.412, 6.157, 19.888], [7.384, 3.318, 22.247], [9.035, 9.946, 19.694], [7.385, 7.126, 23.773], [3.884, 3.314, 22.244], [2.106, 1.167, 18.343], [7.266, 2.316, 18.252], [0.385, 1.873, 23.769], [9.132, 5.979, 23.348], [5.636, 2.2, 21.958], [7.35, 3.566, 20.087], [7.342, 7.435, 18.124], [5.635, 5.978, 23.348], [9.134, 2.202, 21.956], [0.382, 4.683, 23.716], [3.884, 8.817, 20.02], [3.93, 2.266, 18.388], [3.875, 3.596, 20.057], [2.134, 7.447, 21.955], [3.906, 6.127, 19.799], [7.383, 8.567, 22.244], [9.082, 8.662, 18.137], [2.388, 3.586, 15.718], [2.826, 3.446, 13.776], [9.478, 5.773, 15.985], [5.576, 1.069, 18.023], [8.386, 1.968, 11.517], [5.049, 4.994, 12.868], [0.481, 0.379, 12.388], [2.144, 6.629, 15.616], [0.291, 7.384, 16.17], [2.948, 10.281, 16.062], [2.132, 8.927, 18.108], [8.728, 8.898, 13.286], [6.67, 1.274, 10.995], [3.465, 2.107, 16.389], [5.454, 6.359, 15.442], [10.126, 2.387, 12.182], [2.125, 6.414, 17.995], [10.058, 10.11, 14.041], [0.895, 4.983, 15.643], [3.459, 3.612, 11.284], [2.148, 6.56, 13.605]]}, "structure_after_r2SCAN": {"cell_angstrom": [10.5, 10.5, 29.0], "elements": "O Si O O O O O O O O O O O Si Si Si O O Si Si O O O O Si Si O Si Si O Si O Si O O O O Si O Si Si O O O Si O O O O O Si O O O O O O O Si O Si O Si O O Si Si Si Si O O O Hf O O Hf Hf O O O O O O O O O O O O Hf O O O Hf O Hf O O O O O O Hf O Hf O O Hf Hf Hf O O Hf O O O Hf Hf O O O O Hf O Hf Hf O Hf O Hf O Hf O O Hf Hf O O O Hf O O O Hf O Sn O Sn O O O O Sn O Ca O O Sn O Ca Sn O Sn O O O", "tags": "0110011100010000110011011111000110010011100000101001011000011110001100111112112222211121222111121121222111221121222211221121212211222112221112121111111111111111111111", "positions_angstrom": [[9.02, 7.674, 6.109], [8.305, 7.677, 12.247], [3.046, 6.671, 10.871], [6.569, 7.898, 8.718], [5.704, 0.952, 7.76], [10.492, 4.247, 12.606], [6.928, 6.922, 12.742], [2.873, 1.826, 9.345], [7.184, 9.766, 6.171], [5.627, 4.313, 5.542], [6.888, 3.154, 7.427], [1.057, 2.468, 10.813], [9.786, 10.264, 6.068], [10.114, 6.482, 6.447], [3.222, 9.884, 6.389], [6.782, 3.162, 5.799], [0.942, 9.874, 15.308], [0.67, 6.321, 10.634], [4.653, 4.762, 6.808], [9.652, 3.538, 6.083], [5.727, 6.122, 10.48], [9.573, 4.454, 10.231], [3.261, 10.345, 7.941], [5.855, 2.605, 9.827], [2.924, 7.309, 12.37], [2.015, 6.119, 9.74], [0.569, 2.263, 16.148], [10.167, 5.357, 11.466], [9.175, 4.836, 8.705], [6.327, 1.685, 5.308], [5.993, 0.391, 6.236], [7.092, 10.364, 9.725], [2.017, 10.2, 11.799], [0.166, 2.249, 5.942], [3.303, 5.57, 6.384], [9.341, 6.446, 12.334], [5.41, 5.811, 7.774], [2.508, 6.942, 6.801], [5.847, -0.029, 12.141], [4.155, 3.549, 12.688], [7.655, 8.939, 9.373], [2.224, 7.022, 8.393], [3.272, 8.268, 6.308], [9.987, 6.098, 8.039], [8.67, 9.215, 6.599], [1.891, 0.118, 5.767], [8.238, 8.206, 10.725], [4.352, 3.371, 7.645], [4.427, -0.041, 14.384], [10.084, 5.055, 5.636], [0.534, 0.724, 6.471], [5.987, 8.566, 17.93], [1.067, 7.062, 6.089], [9.65, 1.572, 14.048], [5.167, 2.259, 12.835], [8.748, 9.251, 8.221], [8.274, 3.358, 5.227], [9.363, 3.619, 7.666], [5.638, 2.512, 8.233], [1.866, 9.931, 10.224], [4.652, 0.646, 13.015], [2.174, 8.748, 12.466], [2.391, 3.123, 10.188], [4.597, 10.316, 5.668], [0.81, 0.624, 8.1], [6.348, 6.304, 8.974], [9.534, 2.362, 15.535], [5.561, 6.317, 12.064], [2.168, 0.381, 8.99], [7.698, 5.417, 8.969], [3.241, 0.664, 12.127], [2.114, 4.527, 9.365], [0.69, 7.32, 18.253], [9.428, 3.091, 18.164], [7.618, 8.532, 19.944], [2.418, 0.466, 23.176], [2.406, 9.985, 19.492], [0.67, 8.566, 19.955], [4.167, 6.865, 23.608], [4.167, 9.672, 23.549], [7.666, 9.674, 23.556], [7.669, 1.615, 23.607], [4.168, 4.422, 23.554], [4.526, 7.424, 12.666], [7.853, 0.546, 19.364], [7.952, 6.604, 16.017], [9.408, 4.469, 21.6], [2.391, 3.474, 17.898], [9.416, 7.19, 21.793], [9.417, 0.468, 23.179], [5.916, 9.717, 21.595], [8.478, 1.492, 16.398], [3.816, 5.005, 15.67], [5.938, 9.937, 19.422], [5.94, 3.377, 17.917], [2.418, 5.717, 23.181], [7.704, 5.823, 19.476], [9.653, 5.813, 17.825], [9.406, 9.718, 21.595], [3.902, 7.663, 16.068], [7.665, 4.425, 23.562], [5.916, 4.469, 21.6], [5.919, 0.467, 23.18], [8.975, 3.866, 15.29], [5.906, 4.726, 19.417], [4.193, 0.565, 19.72], [4.167, 1.613, 23.606], [0.668, 3.053, 22.081], [0.797, 2.161, 18.225], [2.445, 4.791, 19.48], [2.415, 4.464, 21.598], [10.876, 0.536, 19.336], [4.169, 8.302, 22.078], [2.418, 1.938, 21.789], [5.918, 7.19, 21.795], [2.415, 9.713, 21.593], [4.184, 7.355, 18.162], [9.431, 4.61, 19.501], [0.665, 9.672, 23.546], [0.668, 6.865, 23.606], [5.828, 6.088, 17.738], [0.761, 3.321, 19.939], [0.668, 8.302, 22.077], [0.678, 5.868, 19.744], [7.668, 3.058, 22.084], [9.356, 9.717, 19.543], [7.669, 6.866, 23.609], [4.168, 3.054, 22.08], [2.434, 0.892, 18.031], [7.531, 2.091, 18.103], [0.669, 1.613, 23.606], [9.416, 5.719, 23.184], [5.92, 1.94, 21.795], [7.609, 3.318, 19.923], [7.618, 7.225, 18.004], [5.919, 5.718, 23.184], [9.418, 1.942, 21.792], [0.666, 4.423, 23.552], [4.168, 8.583, 19.866], [4.23, 2.037, 18.206], [4.152, 3.349, 19.884], [2.418, 7.187, 21.791], [4.183, 5.886, 19.658], [7.667, 8.307, 22.081], [9.375, 8.44, 17.994], [2.606, 3.404, 15.627], [2.906, 3.295, 13.665], [9.734, 5.621, 15.822], [5.868, 0.841, 17.901], [8.408, 1.975, 11.531], [5.137, 4.907, 12.835], [0.562, 0.304, 12.336], [2.388, 6.436, 15.502], [0.552, 7.208, 16.06], [3.055, 10.104, 15.966], [2.364, 8.688, 17.986], [8.754, 8.861, 13.284], [6.707, 1.267, 10.977], [3.799, 1.984, 16.215], [5.712, 6.179, 15.311], [10.176, 2.348, 12.15], [2.404, 6.171, 17.864], [10.159, 10.017, 13.975], [1.121, 4.796, 15.547], [3.538, 3.612, 11.207], [2.217, 6.445, 13.51]]}, "run_times": ["melt and quench of 2 cells with the learned potential PET-MAD, 64 runs (166 atoms): 2,030 to 5,473 s each on 4 vCPUs (AMD EPYC, Intel Xeon).", "r²SCAN relaxation, 126 runs (166 atoms): 122 to 878 s each on 16 vCPUs (AMD EPYC, Intel Xeon).", "HSE06 single point, 4 runs (166 atoms): 543 to 712 s each on 16 vCPUs (AMD EPYC, Intel Xeon)."]}